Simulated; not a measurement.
{"formula": "Sr2RuAgN", "space_group": "P4/mmm", "property": "orbital make-up of the electronic states", "method": {"name": "r²SCAN, with Löwdin's projections of the states", "program": "our DFT code", "known_error": "In our tests on 61 crystals, our DFT code and VASP agreed within 0.05 eV on a centre and 1 point on a share nine times in ten, but another choice of orbitals often changes a share by 10 to 60% of itself, and typically moves a centre by 0.1 eV, or by 0.3 for an early metal's d and 0.7 for a metal's p."}, "notes": ["Our DFT code projects the states on free atoms' orbitals, made orthogonal by Löwdin's method, and our own script averages over energy, so counts and shares are approximate.", "A shell's centre is the mean energy of the middle 80% of its filled states, over all its element's atoms, and its marks are the means around their 10% and 90% points. Its count includes its share of the bonds, so a formally empty shell has one too.", "What a shell has below the lowest energy that is counted, as in the 2s bands of N, O and F, is left out, so its count can be short.", "Energies are from the Fermi level, and states are counted down to −12 eV. A shell may have gaps between its marks, so its centre is a mean and needn't be a level. Weight in a distant band can pull a mark far out, and the centre too.", "Densities of states are of both spins, and are converged to about 5%, except beside narrow peaks and in dips. Those at the Fermi level are averaged over about 0.1 eV, so beside a steep edge they take in its tail.", "The rest of the states lies in shells that aren't named, such as most elements' outer s, or in no orbital, as between the atoms. Most metals' empty p shells aren't projected on, so their neighbours' counts and shares take in part of that weight.", "The empty d shell of Sr is projected on for the shares, and not for the counts.", "The d shell of Sr is wide enough to take in part of the neighbours' states, so its weight at the Fermi level can be too high."], "structure": {"cell": {"a": 5.425, "c": 3.788}, "sites": [["Sr", "2e", 0, 0.5, 0.5], ["Ru", "1a", 0, 0, 0], ["Ag", "1c", 0.5, 0.5, 0], ["N", "1b", 0, 0, 0.5]], "relaxed_in": "r²SCAN", "starting_structure": "a calculated one from the Alexandria database"}, "values": {"filled_shells": {"Ru 4d": {"electrons_per_atom": 7.3, "centre_eV": -1.85, "lower_mark_eV": -5.1, "upper_mark_eV": -0.7}, "Ag 4d": {"electrons_per_atom": 9.9, "centre_eV": -4.84, "lower_mark_eV": -5.0, "upper_mark_eV": -4.7}, "N 2p": {"electrons_per_atom": 4.2, "centre_eV": -4.26, "lower_mark_eV": -6.1, "upper_mark_eV": -2.1}}, "states_at_the_fermi_level_per_eV_per_atom": 0.37, "mean_states_per_eV_per_atom_in_ranges_from_the_fermi_level": {"−1.5 to 0 eV": 0.85, "−0.3 to 0 eV": 0.35, "0 to 0.3 eV": 0.41, "0 to 1.5 eV": 0.4}, "shares_at_the_fermi_level_percent": {"Sr 4d": 38, "Ru 4d": 34, "N 2p": 10, "Ag 4d": 1, "the rest": 17}, "states_at_the_fermi_level_per_eV_per_atom_of_its_element": {"Sr 4d": 0.35, "Ru 4d": 0.63, "Ag 4d": 0.015, "N 2p": 0.18}}, "ground_state": {"method": "r²SCAN", "program": "our DFT code", "energy_above_hull_meV_per_atom": 38, "magnetic_order": "none"}, "notes_on_the_results": {"notes": ["Within 1.5 eV of the Fermi level the density of states, per eV and atom and averaged over about 0.1 eV, is highest (2.06) at −1.25 eV. It stays above half of that from −1.48 to −1.02 eV. Within 1.5 eV of the Fermi level it is lowest (0.30) at +1.25 eV."]}, "run_times": {"this_property": ["Our DFT code, r²SCAN single point with density of states, 2 runs (5 atoms, 441 k-points, 2,448-point k-mesh for the density of states): 22 to 27 s each on 4 vCPUs (AMD EPYC).", "Of these, the runs added for the analysis of the shells (methods run: r²SCAN) used 1.8 vCPU-minutes.", "Of these, the runs added for the analysis of the Fermi level (methods run: r²SCAN) used 88 vCPU-seconds.", "A calculation may also rest on runs that weren't added for it."]}}